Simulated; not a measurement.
{"formula": "K3RuH7", "space_group": "Fmm2", "property": "refractive index and optical absorption", "method": {"name": "r²SCAN by independent particles, moved to HSE06's gap, without excitons, local fields, phonons or spin–orbit coupling", "program": "dft", "known_error": "In our tests on 54 crystals with direct gaps over 1.2 eV, it missed the refractive index measured below the gap by 3% on average, while Abbe numbers were about a quarter too high, and absorption near the edge was often only half the measured."}, "notes": ["If this gap lies between the filled and the empty d levels of Ru, excitations within that shell can absorb light far below it.", "The onsets share the error of HSE06's gap. In our tests on 13 compounds of Ru, Rh or Os without moments, to which it gave under 2.3 eV, HSE06's gap was always wider than the measured one, by 0.35 eV on average.", "Coordinates of k are in the reciprocal axes of the conventional cell.", "The remaining notes are on the crystal's structure and ground state.", "The gap in r²SCAN is typically 20 to 30% too narrow, by our tests."], "caution": "Some of these results are doubtful; see the notes after them.", "values": {"refractive_index_at_long_wavelengths": 1.78, "electronic_permittivity": 3.15, "refractive_index_at_589_nm": 1.81, "refractive_index_at_589_nm_by_polarisation": {"along a": 1.81, "along b": 1.83, "along c": 1.8}, "birefringence_at_long_wavelengths": 0.015, "birefringence_at_589_nm": 0.023, "abbe_number": 30, "onset_of_direct_absorption_at_1_per_μm_eV": 5.41, "onset_above_band_gap_eV": 1.3, "onset_of_direct_absorption_at_10_per_μm_eV": 5.72, "direct_absorption_at_589_nm_per_μm": 0, "efficiency_of_an_ideal_solar_cell_0.5_μm_thick_by_direct_absorption_percent": 0.0}, "structure": {"cell": {"a": 8.333, "b": 8.812, "c": 8.164}, "sites": [["K", "4a", 0, 0, 0], ["K", "8b", 0.25, 0.25, 0.2373], ["Ru", "4a", 0, 0, 0.4822], ["H", "4a", 0, 0, 0.6872], ["H", "8c", 0, 0.1955, 0.4827], ["H", "8d", 0.1111, 0, 0.3171], ["H", "8d", 0.1918, 0, 0.5375]], "relaxed_in": "r²SCAN", "starting_structure": "a calculated one from the Alexandria database"}, "ground_state": {"method": "r²SCAN", "program": "dft", "energy_above_hull_meV_per_atom": 7, "magnetic_order": "none"}, "notes_on_the_results": {"notes": ["Every transition is moved up by 1.07 eV, which makes the least direct gap 4.13 eV, as in HSE06. That is also its band gap, to within 0.02 eV.", "The transition across r²SCAN's least direct gap, at the zone-boundary point k = (0, 1, 0), is forbidden or nearly so: its Kane energy 2|p|²/m is under 0.01 eV. The first transition at that point whose mean Kane energy is 1 eV or more lies 1.90 eV higher.", "Direct absorption that is under 1 per μm, but can still matter in a thick piece, begins at the least direct gap of 4.13 eV.", "Some polarisation reaches 1 per μm at 4.49 eV, but from 5.04 to 5.36 eV none does, and only at 5.62 eV do they all. By axis, it is first reached at 5.49 eV along a, 4.49 eV along b and 4.94 eV along c. In between, the strongest absorption falls back to 0.23 per μm, at 5.16 eV.", "Up to 11 eV, the mean ε₂, smoothed by 0.1 eV, has peaks of 6.8 at 7.0 eV, 5.1 at 7.7 eV, 3.7 at 8.9 eV and 2.3 at 10.0 eV.", "A weaker band lies below the main absorption, and the onset at 1 per μm may be either's.", "The remaining notes are on the crystal's structure and ground state.", "The crystal lies 7 meV per atom above another structure of this formula, one built by analogy with a form of Na₃RuH₇, in space group P4_2/mnm."]}, "run_times": {"this_property": ["HSE06 single point with band energies (11 atoms, 45 k-points, bands at 4 k-points): 8 s on 16 vCPUs (Intel Xeon).", "r²SCAN single point with independent-particle optics (11 atoms, 5×5×5 k-mesh, 63 bands, k·p interpolation between the k-points): 18 s on 4 vCPUs (AMD EPYC).", "r²SCAN single point with independent-particle optics (11 atoms, 5×5×5 k-mesh, 1 k-point for the optics, 23 empty bands): 7 s on 4 vCPUs (AMD EPYC).", "Together these used 3.8 vCPU-minutes."]}}